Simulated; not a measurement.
{"formula": "Ba2NiAsN", "space_group": "P4/mmm", "property": "plasma frequency and Fermi velocity", "method": {"name": "r²SCAN", "program": "The DFT code and BoltzTraP2 26.3.1", "known_error": "In our tests on 28 metals, its plasma frequencies missed the measured ones by 13% in the median and were mostly too high, most of all in the magnets Fe and FeSn, at 1.7 and 2.6 times the measured."}, "notes": ["BoltzTraP2 interpolated the bands from 399 irreducible k-points. The sums over the Fermi surface are at 300 K, without spin–orbit coupling. The plasma frequency is Drude's, unscreened. All electrons are taken to have one mean free path λ, which isn't calculated. Correlations that make electrons heavier are left out.", "These are the figures of the magnetic order that is given, and can change much with that order."], "caution": "Some of these results are doubtful; see the notes after them.", "structure": {"cell": {"a": 5.861, "c": 3.505}, "sites": [["Ba", "2e", 0, 0.5, 0.5], ["Ni", "1a", 0, 0, 0], ["As", "1c", 0.5, 0.5, 0], ["N", "1b", 0, 0, 0.5]], "relaxed_in": "r²SCAN", "starting_structure": "a calculated one from the Alexandria database"}, "values": {"plasma_frequency_eV": 3.89, "rms_fermi_velocity_1e5_m_per_s": 6.55, "resistivity_times_mean_free_path_1e-16_ohm_m2": 21.9, "lowest_plasma_frequency_eV": 0.75, "highest_plasma_frequency_eV": 6.66, "resistivity_times_mean_free_path_along_best_axis_1e-16_ohm_m2": 7.49, "resistivity_times_mean_free_path_along_worst_axis_1e-16_ohm_m2": 532, "spin_polarisation_of_current_percent": -1}, "ground_state": {"method": "r²SCAN", "program": "dft", "energy_above_hull_meV_per_atom": 73, "magnetic_order": "ferromagnetic", "kind_of_order_is_decided_in_this_method": false}, "notes_on_the_results": {"notes": ["The plasma frequency is 0.75 eV in the ab plane and 6.66 along c, with a root mean square of 3.89.", "The resistivity times λ is 532 × 10⁻¹⁶ Ω m² in the ab plane and 7.49 along c, with a harmonic mean of 21.9.", "The mean plasma frequency is 2.74 eV for the majority spin and 2.76 eV for the minority spin, which add in squares. In these sums the two spins have 0.17 and 0.16 states per eV and atom, with root-mean-square velocities of 6.47 and 6.62 × 10⁵ m/s. With one relaxation time, the current's spin polarisation is 1%, in favour of the minority spin.", "Its free electrons move almost only along one direction. Such a metal often opens a gap by a Peierls distortion, which needs a larger cell or less symmetry than the relaxation allows.", "The remaining notes are on the crystal's structure and ground state.", "DFT often gives a metal weak moments that the real one lacks, so this one's may not be real."]}, "run_times": {"this_property": ["r²SCAN single point with band energies (5 atoms, 700 k-points, bands at 75 k-points, spin-polarised): 60 s on 4 vCPUs (Intel Xeon).", "r²SCAN single point with band energies, 4 runs (5 atoms, 700 k-points, spin-polarised): from 13 s (bands at 175 k-points) to 27 s (bands at 320 k-points) on 16 vCPUs, summing to 79 s.", "BoltzTraP2, band interpolation and Boltzmann transport, 3 runs (5 atoms, 6 bands): from 4 s (399 irreducible k-points) to 5 s (175 irreducible k-points) on 4 vCPUs, summing to 14 s.", "Together these used 26 vCPU-minutes."]}}